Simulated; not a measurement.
{"material": "amorphous SiO₂/largely crystalline HfO₂ with an oxide layer of 50% Be and 50% Tm", "family": "dipole layers between amorphous silica and largely crystalline hafnia", "design": {"dopant": "Be", "codopant": "Tm", "share": 50}, "added_cations_1e14_per_cm2": {"Be": 3.63, "Tm": 3.63}, "method": "Learned potentials made this structure. NEP89 quenched the two films, and PET-MAD relaxed them, and then, with every mass set to 25 u, melted the middle of the stack at 5000 K, held it at 3200 K for 4.5 ps, cooled it to 1400 K in 9 ps and then to 100 K, and relaxed it. r²SCAN in our DFT code at 500 eV (PAW, Γ point, dipole correction) then relaxed it for up to 12 steps, towards 0.12 eV/Å. Atoms tagged 0 stayed where the potentials put them, and those tagged 2 moved as one body. The undoped stacks' and crystalline oxides' values were calculated beforehand in our DFT code, with the same PAW files. A threshold shift is the vacuum step of a blank, which is the same stack with a layer of HfO₂, less this stack's. The learned potential is poor for open 4f shells, so it melted Lu in place of Tm, and only the DFT relaxation tells the two apart. There Tm is trivalent, with its 4f electrons held in the core, so their levels are left out of the gap.", "check_against_measurements": "This method missed its check: for six elements, differences between mean shifts were 0.32 V off, where 0.25 was allowed and predicting no change gives 0.44. That supports a large change's direction, and not its size. The other quantities are unchecked. No measured shift was compared for Be. No measured shift was compared for Tm.", "limits": "There is no silicon channel, gate metal or fixed charge, and the layer was put at the interface by hand. The potentials have no explicit long-range electrostatics. PET-MAD's energies favour large dipoles more than r²SCAN's do, so it probably exaggerates differences between layers. The slab's free faces can set its gap. The melt's height is fixed by an assumed volume for each oxide, which the added thickness mostly repeats.", "note": "This is one small glass. Its step scatters from glass to glass by 0.6 to 1.2 V, depending on the layer, so only the mean of many is a prediction. A state's shares are as our DFT code divides it among the atoms, and another division would give other shares.", "caution": "Some of these results are doubtful; see the notes after them.", "zero_of_the_shifts": "The blank only adds HfO₂ to HfO₂, which should shift nothing, yet its vacuum step lies 0.26 ± 0.05 V from that of the stack with no layer, for an unknown cause. So the zero of these shifts is unsure by about that much, and those from the blank were mostly more negative than the measured ones. This layer's mean shift is negative from the blank and positive from the stack with no layer, so the calculation doesn't show which way it moves a threshold.", "threshold_shift_of_all_cells_V": {"mean": -0.06, "standard_error": 0.083, "cells": 127, "mean_from_the_stack_with_no_layer": 0.203}, "r2SCAN": {"vacuum_step_hafnia_less_silica_eV": -1.047, "slab_gap_eV": 4.224, "highest_filled_state_shares": {"O": 0.95, "Si": 0.0, "Hf": 0.03, "Tm": 0.02, "Be": 0.0}, "lowest_empty_state_shares": {"O": 0.39, "Si": 0.01, "Hf": 0.58, "Tm": 0.02, "Be": 0.01}, "threshold_shift_V": -0.497, "largest_force_left_eV_per_angstrom": 0.078, "dopants": {"Be": {"effective_coordination_number": 3.68, "oxygen_bond_angstrom": 1.657, "share_of_its_oxygens_on_Si": 0.62, "share_of_its_oxygens_on_Hf": 0.54}, "Tm": {"effective_coordination_number": 5.43, "oxygen_bond_angstrom": 2.211, "share_of_its_oxygens_on_Si": 0.35, "share_of_its_oxygens_on_Hf": 0.75}}, "Si_O_Si_bridges": 42, "oxygens_on_one_Si": 12, "O_O_bonds": 0}, "structure_from_the_learned_potentials": {"cell_angstrom": [10.5, 10.5, 29.0], "elements": "O Si Si Si O O O Si O O O O O O O Si O O Si Si O O Si O O Si O O Si O Si O Si O Si O O O Si O O O O O Si Si O O O Si O O O O Si O O Si O O O O O Si O Si O Si Si Si O O O O O Hf O Hf O O Hf Hf Hf Hf Hf O O O Hf O O O O Hf O Hf O O O O O O O O O O O O O Hf O Hf Hf O Hf Hf O O O O Hf Hf O O O Hf O O Hf O Hf Hf Hf O O O Hf O O O O Hf O O Tm O O O Be O Be O Tm Be Tm O O Be O Tm O O", "tags": "111010100110101011000100100011101000011111101111011010101000010100111010111121111111212121222221221212221222122122211111211122211122221122122121111111111111111111", "positions_angstrom": [[0.441, 10.378, 15.124], [6.653, 9.715, 10.656], [6.401, 6.944, 14.675], [6.634, 8.382, 7.746], [7.018, 0.889, 13.648], [3.826, 2.789, 9.061], [7.883, 0.16, 11.127], [9.465, 2.589, 8.514], [0.504, 2.255, 8.05], [10.444, 3.089, 15.24], [0.456, 8.674, 10.528], [0.215, 10.23, 8.007], [6.659, 8.521, 11.757], [9.564, 5.928, 6.326], [5.331, 0.097, 10.769], [0.152, 10.073, 6.372], [2.943, 9.634, 10.906], [7.764, 3.802, 11.331], [8.408, 1.641, 6.077], [4.251, 2.934, 7.521], [5.741, 6.997, 7.748], [4.009, 10.398, 13.138], [5.97, 5.375, 7.669], [7.142, 5.053, 6.605], [6.529, 6.019, 11.404], [5.689, 0.572, 6.339], [8.088, 7.968, 7.203], [10.138, 7.206, 8.637], [1.36, 9.855, 11.086], [5.233, 6.011, 14.003], [6.47, 4.566, 10.718], [8.391, 1.663, 7.712], [3.713, 3.14, 10.65], [6.766, 9.087, 9.188], [2.854, 0.858, 6.385], [1.548, 0.157, 5.713], [4.211, 0.313, 5.669], [1.084, 0.718, 10.228], [10.301, 7.252, 10.234], [9.588, 5.557, 14.59], [5.114, 3.803, 11.155], [1.03, 9.976, 12.657], [2.503, 4.146, 11.077], [4.683, 4.481, 7.222], [0.035, 9.454, 13.82], [7.515, 7.165, 11.924], [7.773, 3.422, 14.878], [9.41, 2.359, 10.074], [3.076, 2.492, 6.46], [9.195, 3.056, 11.498], [0.817, 6.095, 10.69], [6.43, 4.784, 9.105], [1.634, 5.594, 13.195], [9.149, 4.119, 8.117], [9.161, 4.151, 15.384], [2.651, 0.53, 7.995], [6.899, 5.962, 15.886], [9.586, 7.378, 7.103], [9.504, 0.503, 5.678], [8.792, 3.213, 5.678], [6.974, 1.133, 5.488], [3.452, 1.755, 11.413], [6.045, 9.573, 6.833], [3.949, 0.22, 11.595], [5.433, 1.809, 7.376], [8.686, 4.574, 6.623], [8.911, 7.143, 11.107], [8.246, 0.545, 12.668], [1.248, 4.94, 11.735], [1.196, 0.878, 8.629], [9.176, 1.872, 12.598], [10.424, 8.464, 6.206], [8.554, 2.442, 19.675], [1.256, 10.357, 19.458], [1.587, 7.712, 19.877], [10.499, 1.47, 19.023], [10.204, 1.292, 21.696], [1.799, 3.503, 16.34], [3.954, 5.4, 19.214], [9.996, 6.765, 18.436], [4.998, 1.327, 17.561], [10.316, 8.657, 19.259], [8.264, 6.402, 17.518], [6.499, 9.204, 19.378], [6.704, 5.072, 23.085], [3.935, 0.084, 16.372], [4.955, 9.024, 23.45], [6.686, 7.922, 17.844], [4.955, 7.656, 21.979], [1.463, 2.509, 19.889], [3.2, 3.821, 21.499], [6.704, 6.539, 21.69], [10.207, 3.821, 21.502], [10.203, 5.07, 23.088], [3.202, 1.292, 21.694], [8.286, 9.815, 16.693], [4.951, 3.774, 23.45], [1.456, 9.02, 23.451], [0.014, 7.821, 14.102], [10.203, 6.54, 21.695], [3.417, 8.004, 17.827], [1.456, 3.773, 23.462], [1.453, 0.963, 23.512], [8.454, 0.966, 23.51], [5.027, 2.67, 19.807], [8.45, 6.218, 23.509], [6.711, 3.819, 21.502], [4.955, 0.964, 23.504], [4.646, 10.449, 19.16], [4.954, 2.405, 21.978], [6.711, 9.068, 21.496], [3.28, 5.96, 14.671], [1.453, 7.655, 21.976], [1.453, 6.217, 23.509], [8.454, 7.657, 21.977], [3.141, 3.617, 19.336], [8.347, 8.283, 19.839], [4.284, 5.774, 16.486], [5.861, 1.732, 15.633], [1.689, 4.433, 18.08], [10.204, 10.317, 23.082], [3.027, 9.244, 19.413], [0.928, 8.62, 17.473], [7.722, 7.029, 13.576], [3.206, 6.541, 21.695], [6.706, 10.32, 23.081], [10.206, 9.069, 21.495], [9.378, 10.261, 18.284], [6.87, 3.576, 19.337], [6.119, 3.17, 17.57], [1.453, 2.408, 21.986], [8.456, 2.409, 21.983], [3.203, 10.316, 23.081], [8.459, 3.775, 23.46], [8.987, 4.606, 16.939], [8.65, 1.016, 15.767], [3.203, 5.069, 23.086], [6.707, 1.291, 21.691], [6.756, 0.039, 17.756], [4.956, 6.217, 23.512], [8.457, 9.023, 23.452], [5.002, 6.636, 18.122], [3.203, 9.068, 21.494], [4.962, 7.947, 19.866], [1.596, 6.569, 17.819], [1.436, 5.623, 15.751], [3.349, 2.55, 17.58], [6.875, 5.498, 18.776], [10.229, 1.444, 15.766], [0.574, 1.774, 17.165], [7.396, 1.827, 14.993], [9.015, 9.789, 13.36], [2.225, 9.375, 16.036], [9.122, 7.163, 14.627], [5.647, 4.021, 15.636], [3.362, 3.816, 15.096], [8.739, 7.902, 16.048], [0.588, 6.087, 14.39], [10.426, 4.009, 11.909], [5.285, 10.361, 14.657], [6.11, 8.466, 15.061], [2.884, 7.834, 14.865]]}, "structure_after_r2SCAN": {"cell_angstrom": [10.5, 10.5, 29.0], "elements": "O Si Si Si O O O Si O O O O O O O Si O O Si Si O O Si O O Si O O Si O Si O Si O Si O O O Si O O O O O Si Si O O O Si O O O O Si O O Si O O O O O Si O Si O Si Si Si O O O O O Hf O Hf O O Hf Hf Hf Hf Hf O O O Hf O O O O Hf O Hf O O O O O O O O O O O O O Hf O Hf Hf O Hf Hf O O O O Hf Hf O O O Hf O O Hf O Hf Hf Hf O O O Hf O O O O Hf O O Tm O O O Be O Be O Tm Be Tm O O Be O Tm O O", "tags": "111010100110101011000100100011101000011111101111011010101000010100111010111121111111212121222221221212221222122122211111211122211122221122122121111111111111111111", "positions_angstrom": [[0.465, 10.334, 15.105], [6.698, 9.717, 10.657], [6.53, 6.935, 14.681], [6.634, 8.382, 7.746], [7.085, 0.879, 13.583], [3.826, 2.789, 9.061], [7.945, 0.167, 11.068], [9.465, 2.589, 8.514], [0.504, 2.255, 8.05], [10.52, 3.056, 15.205], [0.483, 8.705, 10.517], [0.215, 10.23, 8.007], [6.736, 8.542, 11.782], [9.564, 5.928, 6.326], [5.379, 0.098, 10.8], [0.152, 10.073, 6.372], [2.978, 9.656, 10.871], [7.742, 3.798, 11.336], [8.408, 1.641, 6.077], [4.251, 2.934, 7.521], [5.741, 6.997, 7.748], [4.02, 10.397, 13.136], [5.97, 5.375, 7.669], [7.142, 5.053, 6.605], [6.566, 6.054, 11.377], [5.689, 0.572, 6.339], [8.088, 7.968, 7.203], [10.138, 7.206, 8.637], [1.398, 9.879, 11.071], [5.36, 6.031, 13.978], [6.469, 4.591, 10.718], [8.391, 1.663, 7.712], [3.718, 3.144, 10.642], [6.766, 9.087, 9.188], [2.854, 0.858, 6.385], [1.548, 0.157, 5.713], [4.211, 0.313, 5.669], [1.098, 0.744, 10.228], [10.338, 7.278, 10.226], [9.694, 5.517, 14.582], [5.092, 3.861, 11.148], [1.098, 10.008, 12.645], [2.469, 4.116, 11.008], [4.683, 4.481, 7.222], [0.091, 9.438, 13.774], [7.574, 7.17, 11.928], [7.854, 3.412, 14.814], [9.406, 2.378, 10.07], [3.076, 2.492, 6.46], [9.192, 3.084, 11.487], [0.875, 6.137, 10.672], [6.43, 4.784, 9.105], [1.701, 5.548, 13.147], [9.149, 4.119, 8.117], [9.238, 4.112, 15.36], [2.651, 0.53, 7.995], [6.954, 5.962, 15.927], [9.586, 7.378, 7.103], [9.504, 0.503, 5.678], [8.792, 3.213, 5.678], [6.974, 1.133, 5.488], [3.494, 1.764, 11.42], [6.045, 9.573, 6.833], [3.979, 0.226, 11.593], [5.433, 1.809, 7.376], [8.686, 4.574, 6.623], [8.955, 7.146, 11.091], [8.316, 0.548, 12.608], [1.258, 4.945, 11.69], [1.196, 0.878, 8.629], [9.23, 1.885, 12.568], [10.424, 8.464, 6.206], [8.745, 2.367, 19.58], [1.453, 10.291, 19.322], [1.801, 7.665, 19.778], [10.678, 1.396, 18.933], [10.404, 1.232, 21.591], [1.943, 3.441, 16.238], [3.908, 5.464, 19.032], [10.223, 6.639, 18.371], [5.162, 1.292, 17.519], [10.515, 8.552, 19.125], [8.433, 6.39, 17.536], [6.675, 9.169, 19.293], [6.904, 5.011, 22.98], [4.069, 0.053, 16.348], [5.155, 8.963, 23.344], [6.84, 7.924, 17.752], [5.155, 7.595, 21.874], [1.661, 2.432, 19.783], [3.399, 3.761, 21.394], [6.903, 6.479, 21.585], [10.407, 3.76, 21.397], [10.403, 5.01, 22.982], [3.402, 1.231, 21.588], [8.423, 9.779, 16.612], [5.151, 3.714, 23.344], [1.656, 8.96, 23.346], [0.096, 7.819, 14.03], [10.403, 6.479, 21.589], [3.616, 8.02, 17.721], [1.656, 3.713, 23.356], [1.653, 0.902, 23.406], [8.653, 0.906, 23.405], [5.203, 2.666, 19.7], [8.65, 6.158, 23.403], [6.911, 3.758, 21.396], [5.155, 0.904, 23.398], [4.844, 10.42, 19.124], [5.154, 2.345, 21.873], [6.911, 9.008, 21.391], [3.394, 5.932, 14.578], [1.653, 7.594, 21.871], [1.652, 6.156, 23.404], [8.654, 7.597, 21.872], [3.286, 3.596, 19.225], [8.53, 8.148, 19.698], [4.329, 5.746, 16.42], [5.967, 1.708, 15.578], [1.781, 4.32, 17.977], [10.404, 10.257, 22.977], [3.226, 9.215, 19.33], [1.081, 8.492, 17.363], [7.832, 6.988, 13.565], [3.405, 6.48, 21.589], [6.906, 10.26, 22.976], [10.406, 9.009, 21.39], [9.544, 10.183, 18.194], [7.072, 3.54, 19.233], [6.294, 3.143, 17.496], [1.653, 2.347, 21.88], [8.656, 2.349, 21.878], [3.403, 10.256, 22.976], [8.659, 3.714, 23.355], [9.038, 4.556, 16.914], [8.73, 1.009, 15.704], [3.402, 5.009, 22.98], [6.907, 1.231, 21.586], [6.926, 0.034, 17.693], [5.155, 6.156, 23.406], [8.657, 8.963, 23.347], [5.165, 6.614, 18.006], [3.403, 9.008, 21.389], [5.154, 7.889, 19.765], [1.888, 6.463, 17.788], [1.577, 5.544, 15.681], [3.546, 2.562, 17.466], [6.983, 5.476, 18.743], [10.312, 1.419, 15.711], [0.733, 1.701, 17.068], [7.49, 1.814, 14.942], [9.082, 9.784, 13.286], [2.338, 9.345, 15.966], [9.27, 7.126, 14.611], [5.732, 3.975, 15.588], [3.504, 3.777, 14.973], [8.888, 7.838, 16.029], [0.707, 5.942, 14.379], [10.398, 4.076, 11.874], [5.39, 10.34, 14.604], [6.295, 8.479, 15.042], [3.021, 7.804, 14.792]]}, "notes_on_the_results": {"known_limit": "Where our DFT code holds a lanthanide's 4f shell in the core, it uses pslibrary's PAW files with an added f projector. That projector was set by agreement with VASP, so a repeat in VASP isn't wholly independent. "}, "run_times": ["melt and quench of 2 cells with the learned potential PET-MAD, 64 runs (162 atoms): 2,083 to 5,245 s each on 4 vCPUs (AMD EPYC, Intel Xeon).", "r²SCAN relaxation in our DFT code, 128 runs (162 atoms): 116 to 1,040 s each on 16 vCPUs (AMD EPYC, Intel Xeon).", "HSE06 single point in our DFT code, 4 runs (162 atoms): 441 to 1,067 s each on 16 vCPUs (AMD EPYC, Intel Xeon)."]}